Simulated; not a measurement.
{"formula": "Cu2Cr3NbS8", "space_group": "C2", "property": "band gap", "method": {"name": "HSE06, without phonons or spin–orbit coupling", "program": "dft", "known_error": "In our tests on 44 magnetic insulators of 3d metals, HSE06 missed the measured gap, mostly an edge of absorption, by 0.7 eV on average, and was usually too wide."}, "notes": ["Whether the gap is direct is judged in the zone of the magnetic cell, which is twice as large as the crystal's primitive cell and folds its bands.", "HSE06 can open a false gap in a magnetic chalcogenide, pnictide or intermetallic compound of V, Cr, Fe, Co or Ni that is really a metal, or make a real gap far too wide: in one of our tests three times the measured one.", "The remaining notes are on the crystal's structure and ground state.", "r²SCAN can give a metal moments that are too large, or that the real one lacks, and can choose the wrong order."], "caution": "The crystal's structure or ground state is in some doubt; see the notes after the results.", "values": {"band_gap_eV": 0.29, "gap_type": "direct", "least_direct_gap_eV": 0.29}, "structure": {"cell": {"a": 11.997, "b": 7.093, "c": 6.973, "beta": 124.09}, "sites": [["Cu", "4c", 0.1265, 0, 0.8746], ["Cr", "2a", 0, 0.4903, 0], ["Cr", "4c", 0.2497, 0.7416, 0.5016], ["Nb", "2b", 0, 0.5104, 0.5], ["S", "4c", 0.004, 0.7371, 0.2479], ["S", "4c", 0.0089, 0.2551, 0.2563], ["S", "4c", 0.241, 0.4936, 0.259], ["S", "4c", 0.2469, 0.4896, 0.7336]], "relaxed_in": "r²SCAN", "starting_structure": "a calculated one from the Materials Project"}, "ground_state": {"method": "r²SCAN", "program": "dft", "energy_above_hull_meV_per_atom": 0, "band_gap_eV": 0.0, "magnetic_order": "antiferromagnetic"}, "notes_on_the_results": {"notes": ["The remaining notes are on the crystal's structure and ground state.", "The ground state's bands, in r²SCAN, touch or overlap only slightly, and that functional can close a real gap."]}, "run_times": {"this_property": ["HSE06 single point with band energies, 3 runs (28 atoms, 32 k-points, spin-polarised): from 2.7 min (bands at 3 k-points) to 3.0 min (bands at 5 k-points) on 32 vCPUs (AMD EPYC), summing to 8.6 min.", "PBEsol+U single point, 6 runs (28 atoms, 9 k-points, spin-polarised): 39 to 70 s each on 4 vCPUs (AMD EPYC), summing to 5.5 min.", "PBEsol+U search for the lowest filling of the orbitals (28 atoms, 9 k-points, spin-polarised, light settings): 4.2 min on 4 vCPUs (AMD EPYC).", "HSE06 single point with band energies (28 atoms, 32 k-points, bands at 3 k-points, spin-polarised): 12 min on 32 vCPUs (AMD EPYC).", "Together these used 11 vCPU-hours."]}}